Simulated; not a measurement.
{"formula": "Y2CrAgC", "space_group": "P4/mmm", "property": "magnetic ground state among collinear orders", "method": {"name": "r²SCAN", "program": "dft", "known_error": "On metals of V to Ni other than oxides and halides in our tests, it told rightly whether a magnet has a net moment or is an antiferromagnet in 82 of 96, made strong magnets' net moments 14% too large on average, and gave moments to 13 of 22 that have no magnetic order. Its competing phases and elements may have used any of our builds. Put on one zero, their energies agreed within 0.13 meV per atom in nine of ten, but about one magnetic run in fifty ended in another state."}, "notes": ["The moments are spins alone, and a site's is that within a sphere whose radius is about 0.4 of its atom's shortest bond.", "The polarisation is averaged over about 0.1 eV.", "Moments that are too large can reverse the polarisation's sign, as they do in iron.", "r²SCAN puts the magnetic metals Cr, Fe and Co too low in energy beside many of their compounds, so one that has been made can seem unstable, most of all where that element is among its competing phases.", "In our tests r²SCAN made most magnetic metals' net moments too large, a few by over half. A weak moment can be several times too large, and even a large one may not be real."], "caution": "Some of these results are doubtful; see the notes after them.", "values": {"magnetic_order": "ferromagnetic", "kind_of_order_is_decided_in_this_method": true, "net_moment_μB_per_formula_unit": 2.55, "magnetisation_T": 0.3, "site_moments_μB": {"Y": -0.03, "Cr": 2.31, "Ag": -0.04, "C": -0.23}, "spin_polarisation_at_fermi_level_percent": 11, "list_of_orders": [{"order": "parallel spins", "energy_meV_per_magnetic_atom": 0}, {"order": "spins opposed in none of the Cr–Cr pairs at 3.89 Å and all at 5.02 Å", "energy_meV_per_magnetic_atom": 35}, {"order": "spins opposed in none of the Cr–Cr pairs at 3.89 Å and 1/4 at 5.02 Å", "energy_meV_per_magnetic_atom": 80}, {"order": "spins opposed in none of the Cr–Cr pairs at 3.89 Å and half at 5.02 Å", "energy_meV_per_magnetic_atom": 140}, {"order": "spins opposed in all of the Cr–Cr pairs at 3.89 Å and all at 5.02 Å", "energy_meV_per_magnetic_atom": 337}]}, "structure": {"cell": {"a": 5.022, "c": 3.891}, "sites": [["Y", "2e", 0, 0.5, 0.5], ["Cr", "1a", 0, 0, 0], ["Ag", "1c", 0.5, 0.5, 0], ["C", "1b", 0, 0, 0.5]], "relaxed_in": "r²SCAN", "starting_structure": "a calculated one from the Alexandria database"}, "ground_state": {"method": "r²SCAN", "program": "dft", "energy_above_hull_meV_per_atom": 14}, "notes_on_the_results": {"notes": ["By their coarse meshes of k-points, the list's energies can be several meV off.", "This is the lowest state found from eight collinear starts. The list's distances and energies, per Cr, are from rougher runs with fewer k-points, on the structure relaxed from parallel spins. With the two compared states relaxed and with the full k-points, the best other state lies 37 meV per Cr higher. The list leaves out further states, from +360 up."]}}